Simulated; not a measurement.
{"formula": "SrSbS3", "space_group": "C2/m", "property": "spin–orbit splittings at the band edges", "method": {"name": "r²SCAN with spin–orbit coupling", "program": "dft", "known_error": "In our tests on 11 semiconductors with no atom heavier than tellurium, r²SCAN's split-off energies were typically 5% under the measured ones (in Carrier and Wei, arXiv:cond-mat/0403409), while its gaps are usually too narrow, and its spin splittings have had only one test against measurement (Sakano et al., arXiv:1205.3005)."}, "notes": ["The bands, and so the gap, were made self-consistent with spin–orbit coupling, with no atom moved.", "The crystal has an inversion, which with time reversal keeps every level twofold, so no band's spins are split.", "Coordinates of k are in the reciprocal axes of the conventional cell.", "The remaining notes are on the crystal's structure and ground state.", "Without spin–orbit coupling, a narrow gap in r²SCAN+rVV10 of a compound of Sb, Te, Hg or Tl can be too wide as well as too narrow."], "structure": {"cell": {"a": 14.669, "b": 5.394, "c": 7.348, "beta": 112.32}, "sites": [["Sr", "4i", 0.1149, 0, 0.3232], ["Sb", "4i", 0.341, 0, 0.106], ["S", "4i", 0.1359, 0, 0.9162], ["S", "4i", 0.3333, 0, 0.4289], ["S", "4i", 0.4643, 0, 0.8454]], "relaxed_in": "r²SCAN+rVV10", "starting_structure": "a calculated one from the Alexandria database"}, "values": {"r²SCAN_gap_without_the_coupling_eV": 0.73, "r²SCAN_gap_with_the_coupling_eV": 0.69, "valence_top_at": "near k = (0.05, 0.56, −0.15)", "conduction_bottom_at": "near k = (0.99, 0.47, −0.5)", "valence_spin_splitting_meV": 0, "valence_spin_splitting_coefficient_α_eV_Å": 0, "conduction_spin_splitting_meV": 0, "conduction_spin_splitting_coefficient_α_eV_Å": 0}, "ground_state": {"method": "r²SCAN+rVV10", "program": "dft", "energy_above_hull_meV_per_atom": 155, "magnetic_order": "none"}, "notes_on_the_results": {"notes": ["Without the coupling, neither edge is a threefold level that lies clear of the other bands, so no split-off energy is given."]}, "run_times": {"this_property": ["r²SCAN single point, 2 runs (10 atoms): 13 s (36 k-points) and 24 s (147 k-points) on 4 vCPUs (Intel Xeon).", "r²SCAN single point with band energies, 4 runs (10 atoms, 100 k-points): from 6 s (bands at 59 k-points) to 10 s (bands at 143 k-points) on 16 vCPUs, summing to 31 s.", "r²SCAN+SOC single point with band energies (10 atoms, 60 k-points, with a search for the band edges over many further k-points): 16 s on 16 vCPUs (AMD EPYC).", "Together these used 15 vCPU-minutes."]}}